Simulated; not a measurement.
{"kind": "the pinning of a ferroelectric domain wall by a point defect", "material": "AlN", "phase": "wurtzite (P6₃mc), whose non-polar parent has flat hexagonal layers. That phase is assumed, and needn't be the stable one, nor switch in practice", "condition": "on its own relaxed lattice", "wall": "180° wall on (10-10), the zigzag inversion boundary IDB*", "defect": "Yb in place of Al, neutral", "site": "at (0.333, 0.667, 0) of the non-polar parent's cell", "method": "Plane-wave PAW DFT at 0 K, with no applied field and no zero-point energy, in our DFT code, whose builds are named with the runs below. The main method is r²SCAN+rVV10, on whose forces the structures were relaxed. The periodic cell has 432 sites and two walls, and is 24 Å long. Its vectors are held at the clean cell's, midway through a step. The defect repeats every 12.4 Å along the wall, one to 185 Å², and every energy is for that area. One wall was put at 4 places, 2.7 Å apart. At each, the defect began on its own site, wherever the switching had carried that, and its diffusion wasn't searched. Deep in a domain the defect lies 7.2 Å or more from either wall. Each time DFT relaxed it, the learned potential PET-MAD then relaxed 11 shaken copies, and DFT tried the lowest other forms that it found, and those from the wall's other places, if any. A wall's stated distance leaves out any slide or lean of under a fifth of a step. At its lowest place, the host's moves and any empty site count from a clean cell whose wall lies only about there, which can shift them by 0.1 Å or more. A climbing elastic band joins each place to the next. It began on the clean wall's path, and on another too where PET-MAD found a lower one from other orders of the moving rows. The wall was held flat, so that all the rows of atoms in one plane reverse together, and PET-MAD proposed the band's steps. A wall that moves row by row meets lower barriers. The values in r²SCAN, PBEsol, LDA and HSE06 are single points on the main method's structures, stretched to each one's own lattice, which tend to agree better than separate relaxations would. Our DFT code's energies are on a shifted 2×2×1 k-mesh, at a cutoff of 540 eV (510 in HSE06). Its search for lower electronic states was on for each of those points, which were closed shells, without spin. Yb's 4f shell is held in the core, as in a 3+ ion.", "numerical_checks": "For 55 cases in AlN, GaN and ZnO, a cell of 1.5 or 2 times the area, with longer columns, changed 54 bindings by 0.012 eV on average (7% of their mean size, and 0.15 eV at most, though some under 0.04 eV rose by half or more), and one by 0.22 eV, or 46% (GaN's N vacancy with a charge of +3, which took another form in the wider cell). But the barrier through the defect, less the clean wall's, fell in 46 of the 47 that have one, on average by about 100% of its mean size, and in nine enough to change its sign. For three defects in PbTiO₃, at 2.25 times the area, those two changes were 27% and 87%. For six at HfO₂'s Pbca wall, at twice the area, they were 7% and 104%, and for a charged vacancy the second changed sign. At another of HfO₂'s (010) walls three bindings fell by 8 to 38%, most for a charged vacancy that had held the wall partway through a step. So barriers, and such bindings, hold only for the cell that is named. Other walls of fluorites, and the niobates, hadn't been compared so. In 16 cases VASP's bindings on the same structures differed by 4% on average. Three times as many shaken copies changed none of 15 defects in AlN, HfO₂ and PbTiO₃ by over 1 meV, but shakes can miss a lower form altogether. Only fluorites can have had such starts, and the method says if they did. ", "series": ["The 180° wall on (10-10), the zigzag inversion boundary IDB*, in AlN, on its own relaxed lattice, with a defect at (0.333, 0.667, 0) of the non-polar parent's cell, in a supercell of 432 sites, changing the defect", "The 180° wall on (10-10), the zigzag inversion boundary IDB*, in AlN, with Yb in place of Al, neutral, at (0.333, 0.667, 0) of the non-polar parent's cell, changing the cell's width"], "lab_check": "No measured barrier or binding energy was found, nor any directly measured wall energy, so those are unchecked. The main method met five of six marks on walls' structure and gap, which were set beforehand. At GaN's (10-10) wall one domain's Ga layers lie 7.5 pm along c from the other's N layers, against a measured 8 ± 1 (7% less), and the wall expands by 4.7 pm, against 0 ± 4, which is the miss (1.7% of the planes' spacing; Labat et al., doi:10.1021/acsnano.5b03857). That plane is lower than (11-20), as is seen. The gap there is unchanged within 0.4%, where luminescence suggests a fall of 0.55% (arXiv:1607.04036). That met its mark only barely, so small changes of a gap shouldn't be trusted. In GaN with 31% Sc, the steps between facing columns are 2% larger for the metals, and 15% smaller for N, than those imaged in a film that its authors modelled at that share (arXiv:2312.08645).", "frame": "The wall lies in the xy plane, with the domain A above it and B below, and a step moves it upwards, so that B grows. From the non-polar parent, A's cations are shifted against its anions towards +x, and B's towards −x, and at a 90° wall both towards +z as well. A row is a line of atoms along x.", "meanings": "The binding energy is how far the lowest of the wall's places lies below the defect deep in the domain that it prefers. It's about zero or negative for a defect that repels the wall. The highest climb is the largest rise from any place to a later one as the wall passes, where steps beyond those calculated are taken to have the clean barrier.", "binding_energy_eV": {"r²SCAN+rVV10": 0.059, "r²SCAN": 0.051, "PBEsol": 0.071, "LDA": 0.074, "HSE06": 0.071}, "energy_deep_in_B_less_that_deep_in_A_eV": {"r²SCAN+rVV10": 0.0, "r²SCAN": 0.0, "PBEsol": 0.0, "LDA": 0.0, "HSE06": 0.0}, "clean_wall's_barrier_eV": {"r²SCAN+rVV10": 6.034, "r²SCAN": 6.017, "PBEsol": 5.594, "LDA": 5.791, "HSE06": 5.947}, "barrier_of_the_step_through_the_defect_upwards_and_downwards_eV": {"r²SCAN+rVV10": [6.13, 5.983], "r²SCAN": [6.112, 5.975], "PBEsol": [5.662, 5.522], "LDA": [5.857, 5.71], "HSE06": [6.043, 5.892]}, "highest_climb_to_pass_the_defect_upwards_and_downwards_eV": {"r²SCAN+rVV10": [6.13, 6.093], "r²SCAN": [6.112, 6.068], "PBEsol": [5.665, 5.665], "LDA": [5.865, 5.864], "HSE06": [6.043, 6.019]}, "agreement": "The methods agree on the sign of the defect's binding energy to the wall, and span 31% of the largest value. The methods include one that is about zero for the barrier of the step through the defect, as the mean of its two directions, less the clean wall's, and span 126% of the largest value. The methods agree on the sign of the highest climb to pass the defect, in the harder direction, less the clean wall's barrier, and span 26% of the largest value.", "as_the_wall_passes": {"states": ["defect deep in A", "wall 3.6 Å below the defect", "top of band 1", "wall 0.9 Å below the defect", "top of band 2", "wall 1.8 Å above the defect", "top of band 3", "wall 4.5 Å above the defect", "defect deep in B"], "energies_eV": {"r²SCAN+rVV10": [0.0, -0.031, 6.024, -0.059, 6.071, 0.088, 6.009, 0.007, 0.0], "r²SCAN": [0.0, -0.031, 6.002, -0.052, 6.061, 0.086, 5.987, 0.007, 0.0], "PBEsol": [0.0, -0.024, 5.579, -0.071, 5.591, 0.069, 5.572, 0.006, 0.0], "LDA": [0.0, -0.025, 5.78, -0.074, 5.783, 0.073, 5.769, 0.006, 0.0], "HSE06": [0.0, -0.028, 5.918, -0.071, 5.972, 0.079, 5.916, 0.007, 0.0]}}, "in_r²SCAN+rVV10": {"clean_wall_energy_mJ_per_m2": 257, "single_domain": {"lattice_Å": {"a": 3.104, "c": 4.973}, "change_of_polarisation_as_the_wall_passes_by_Berry_phases_µC_per_cm2": 269.7}, "deep_in_A": {"Yb in place of Al": {"distances_to_the_nearest_counter_ions_Å": [2.12, 2.12, 2.13, 2.16, 2.93], "Bader_charge": 1.91}, "furthest_move_of_a_host_atom": "N, by 0.27 Å"}, "deep_in_B": {"Yb in place of Al": {"distances_to_the_nearest_counter_ions_Å": [2.12, 2.12, 2.13, 2.16, 2.93], "Bader_charge": 1.91}, "furthest_move_of_a_host_atom": "N, by 0.27 Å"}, "at_the_lowest_of_the_wall's_places": {"Yb in place of Al": {"distances_to_the_nearest_counter_ions_Å": [2.12, 2.12, 2.13, 2.23, 2.71], "Bader_charge": 1.92}, "furthest_move_of_a_host_atom": "N, by 0.29 Å"}}, "from_the_last_filled_level_to_the_first_empty_one_on_the_k-mesh_deep_in_A_deep_in_B_and_at_the_lowest_place_eV": {"r²SCAN+rVV10": [5.19, 5.19, 5.12], "HSE06": [5.94, 5.94, 5.89], "with_the_walls_and_no_defect": {"r²SCAN+rVV10": 5.18, "HSE06": 5.93}}, "structure_in_r²SCAN+rVV10": {"about": "The atoms within 3.9 Å of the defect at the lowest of the wall's places, in Å from it.", "atoms": ["Yb 0.000 0.000 0.000", "N -0.448 -1.789 1.043", "N -0.448 1.789 1.043", "N 0.188 0.000 -2.118", "N 2.230 0.000 -0.030", "N -2.711 0.000 0.038", "Al 2.082 0.000 -1.912", "Al -2.299 1.633 0.954", "Al -2.299 -1.633 0.954", "Al 0.222 3.172 0.046", "Al 0.222 -3.172 0.046", "Al 0.229 -1.600 2.753", "Al 0.229 1.600 2.753", "Al -0.445 1.580 -2.801", "Al -0.445 -1.581 -2.801", "Al 2.729 1.554 0.880", "Al 2.729 -1.555 0.880", "Al -2.902 0.000 -1.871", "N -0.363 0.000 3.586", "N 0.123 3.097 -1.847", "N 0.123 -3.098 -1.847", "N 2.127 -1.554 2.687", "N 2.127 1.554 2.687", "N 2.140 3.112 0.022", "N 2.140 -3.112 0.022"]}, "run_times": ["r²SCAN+rVV10 relaxation of the unit cell in our DFT code, with starts or steps proposed by the learned potential PET-MAD, and its Berry phases (4 atoms): 26 s on 8 vCPUs (AMD EPYC).", "r²SCAN+rVV10 relaxations and elastic bands of a clean wall in our DFT code, with starts or steps proposed by the learned potential PET-MAD (36 atoms): 259 s on 8 vCPUs (AMD EPYC).", "r²SCAN+rVV10 single points in our DFT code, with a search for lower electronic states (36 atoms): 39 s on 8 vCPUs (AMD EPYC).", "r²SCAN+rVV10 relaxations and elastic bands of the clean wall in the defect's cell, in our DFT code, with starts or steps proposed by the learned potential PET-MAD (432 atoms): 4,038 s on 32 vCPUs (AMD EPYC).", "r²SCAN+rVV10 relaxations of the defect with the wall at one place, in our DFT code, with starts or steps proposed by the learned potential PET-MAD, 6 runs (432 atoms): 329 to 986 s each on 16 vCPUs (AMD EPYC, Intel Xeon).", "r²SCAN+rVV10 relaxations in our DFT code, where the defect's forms at the wall's places differed, from each other's: 10 s on 16 vCPUs (Intel Xeon).", "r²SCAN+rVV10 elastic bands of one step of the wall, in our DFT code, with starts or steps proposed by the learned potential PET-MAD, 3 runs (432 atoms): 6,426 to 7,666 s each on 16 vCPUs (AMD EPYC, Intel Xeon).", "r²SCAN+rVV10 single points in our DFT code, with a search for lower electronic states, 2 runs (432 atoms): 626 to 2,707 s each on 16 vCPUs (AMD EPYC).", "r²SCAN relaxation of the unit cell in our DFT code, with starts or steps proposed by the learned potential PET-MAD, and its Berry phases (4 atoms): 22 s on 8 vCPUs (AMD EPYC).", "r²SCAN single points in our DFT code, with a search for lower electronic states, 2 runs (432 atoms): 438 to 7,513 s each on 16 vCPUs (AMD EPYC, Intel Xeon).", "PBEsol relaxation of the unit cell in our DFT code, with starts or steps proposed by the learned potential PET-MAD, and its Berry phases (4 atoms): 20 s on 8 vCPUs (AMD EPYC).", "PBEsol single points in our DFT code, with a search for lower electronic states, 2 runs (432 atoms): 320 to 8,336 s each on 16 vCPUs (AMD EPYC, Intel Xeon).", "LDA relaxation of the unit cell in our DFT code, with starts or steps proposed by the learned potential PET-MAD, and its Berry phases (4 atoms): 17 s on 8 vCPUs (AMD EPYC).", "LDA single points in our DFT code, with a search for lower electronic states, 2 runs (432 atoms): 318 to 2,769 s each on 16 vCPUs (AMD EPYC, Intel Xeon).", "HSE06 relaxation of the unit cell in our DFT code, with starts or steps proposed by the learned potential PET-MAD (4 atoms): 19 s on 8 vCPUs (AMD EPYC).", "HSE06 single points in our DFT code, with a search for lower electronic states (432 atoms): 184 s on one H200.", "HSE06 single points in our DFT code, with a search for lower electronic states (432 atoms): 366 s on one H100."]}